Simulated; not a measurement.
{"formula": "EuFe2Al8", "space_group": "Pbam", "property": "magnetic moments under pressure", "method": {"name": "r²SCAN, from cells of slightly less and more volume with the shape and atoms relaxed, at 0 K", "program": "dft", "known_error": "In our tests of r²SCAN on three strongly magnetic metals, the net moment's fall with pressure was within 12% of the measured one in two of them, but three times too small in YFe₂, and in 29 crystals whose d ln m/d ln V was 1 or more, another meta-GGA found no magnetic order in half, and typically differed by a factor of two in the rest."}, "notes": ["The remaining notes are on the crystal's structure and ground state.", "r²SCAN puts Eu's filled 4f levels too high, which narrows the gap of a compound of divalent Eu or closes it, and its volume can be 5% too small.", "r²SCAN can give a metal moments that are too large, or that the real one lacks, and can choose the wrong order."], "values": {"log_moment_slope_with_log_volume": 1.05, "hydrostatic_bulk_modulus_GPa": 91.3}, "structure": {"cell": {"a": 12.473, "b": 14.349, "c": 4.035}, "sites": [["Eu", "4g", 0.1603, 0.1811, 0], ["Fe", "4g", 0.0327, 0.5862, 0], ["Fe", "4g", 0.1474, 0.9001, 0], ["Al", "2a", 0, 0, 0], ["Al", "2d", 0, 0.5, 0.5], ["Al", "4g", 0.093, 0.7443, 0], ["Al", "4g", 0.1677, 0.4522, 0], ["Al", "4h", 0.0258, 0.8672, 0.5], ["Al", "4h", 0.0486, 0.3216, 0.5], ["Al", "4h", 0.1586, 0.6195, 0.5], ["Al", "4h", 0.1669, 0.0057, 0.5], ["Al", "4h", 0.2329, 0.8273, 0.5]], "relaxed_in": "r²SCAN", "starting_structure": "a calculated one from the Materials Project"}, "ground_state": {"method": "r²SCAN", "program": "dft", "energy_above_hull_meV_per_atom": 0, "magnetic_order": "antiferromagnetic"}, "notes_on_the_results": {"notes": ["With 2% less and more volume (steps of 0.02 in ln V), and the shape and atoms relaxed, in the same magnetic order, the pressure changes by +1.91 and −1.74 GPa, which is a bulk modulus of 91.3 GPa. Each 1% of volume changes a by 0.34%, b by 0.34% and c by 0.32%.", "The integral of the spin density's size, which is 1.00 μB per atom, changes by −2.10% when squeezed and by +2.11% when stretched, so d ln m/d ln V is 1.05."]}, "run_times": {"this_property": ["r²SCAN relaxation in a fixed cell, 6 runs (88 atoms, 72 k-points, spin-polarised): from 4.1 min to 6.7 min (both of those: 3 steps) on 16 vCPUs (Intel Xeon), summing to 32 min."]}}